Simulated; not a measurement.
{"formula": "NiTaO(PO4)2", "space_group": "Pnma", "property": "altermagnetism and spin splitting", "method": {"name": "r²SCAN+U (U = 2.4 eV on Ni)", "program": "dft", "known_error": "Its classing of a given order agreed with a second analysis for all 137 antiferromagnets in our tests, and r²SCAN overstated the largest splitting by 40% in the one metal that we set against photoemission (Yang et al., arXiv:2405.12575)."}, "notes": ["These values belong to the calculated collinear order, which may well not be the real one, and another order would have others.", "The remaining notes are on the crystal's structure and ground state.", "In our tests on oxides, the gap in r²SCAN with a U missed measured ones by 0.5 eV on average, and was about as often too wide as too narrow.", "r²SCAN+U can choose the wrong magnetic order, or give one to a crystal that really has none."], "caution": "Some of these results are doubtful; see the notes after them.", "values": {"is_altermagnet": true, "largest_spin_moment_within_a_sphere_μB": 1.81, "wave_type": "d", "mean_splitting_in_the_top_1_eV_of_filled_states_eV": 0.008, "mean_splitting_in_the_bottom_1_eV_of_empty_states_eV": 0.0, "largest_splitting_in_those_filled_states_eV": 0.093, "is_clearly_below_other_sorts_of_order": false, "best_other_order_less_best_altermagnet_meV_per_magnetic_atom": 0.5}, "structure": {"cell": {"a": 14.228, "b": 6.384, "c": 7.691}, "sites": [["Ni", "4a", 0, 0, 0], ["Ta", "4c", 0.1237, 0.25, 0.3491], ["P", "4c", 0.3154, 0.25, 0.3746], ["P", "4c", 0.4388, 0.25, 0.8469], ["O", "4c", 0.0211, 0.25, 0.5254], ["O", "4c", 0.0581, 0.25, 0.1462], ["O", "4c", 0.2454, 0.25, 0.5257], ["O", "4c", 0.247, 0.25, 0.2172], ["O", "4c", 0.4731, 0.25, 0.6594], ["O", "8d", 0.1223, 0.5564, 0.3784], ["O", "8d", 0.1168, 0.563, 0.8687]], "relaxed_in": "r²SCAN+U (U = 2.4 eV on Ni)", "starting_structure": "a calculated one from the Materials Project"}, "ground_state": {"method": "r²SCAN+U", "program": "dft", "energy_above_hull_meV_per_atom": 129, "magnetic_order": "antiferromagnetic", "kind_of_order_is_decided_in_this_method": false}, "notes_on_the_results": {"notes": ["In the calculated order, spins are parallel out to 7.69 Å, and opposed in all of the Ni–Ni pairs at 8.09 Å and in none at 8.33 Å. The real crystal's pattern can be another.", "It is an altermagnet, of d-wave type. No translation or inversion takes one spin's atoms to the other's, but a twofold screw rotation does. So the two spins' bands are split, with a sign that changes across two surfaces through Γ. Of the orders that were searched, the best that isn't an altermagnet lies within 1 meV per Ni of it, which is too close to rank. That compares the best order of each sort on the structure and k-points of the search's rougher runs, and so leaves out what each gains by relaxing. The two oppose about the same shares of the near pairs of spins, so a list of orders by those shares may show them as one. An order that alternates from cell to cell is no altermagnet. For each of the 7 distinct ways to double the cell, the one that is most like this order was also run, with no atom moved from this order's own relaxed structure. The lowest of those, which alternates across the (100) planes, lies within 1 meV per Ni of it, which is too close to rank. The energy that is given for the best other order counts the lowest of the doubled cells too.", "The splittings leave out spin–orbit coupling, and are between each band and the same band of the other spin at its k-point. A mean splitting is over a mesh of 251 k-points that is skewed to keep off the planes where symmetry allows no splitting. The largest splitting found in the top 1 eV of the filled states is 0.093 eV, between −1.05 and −0.96 eV from the valence top, at a point near k = (0.25, 0.02, 0.3). Bands are paired in order of energy, which understates a splitting where they cross. Here k is in the reciprocal axes of the conventional cell.", "The remaining notes are on the crystal's structure and ground state.", "The magnetic order is undecided, since the lowest states are too close to rank with confidence.", "The gap depends on the order: in r²SCAN+U and on the same k-points, another state, with a net moment of 3.0 μB per formula unit, has a gap that is 0.05 eV narrower.", "The ground state's band edges weren't searched for again with spin–orbit coupling, so its gap with that may be too wide."]}, "run_times": {"this_property": ["r²SCAN+U single point with band energies (52 atoms, 60 k-points, bands at 125 k-points, spin-polarised): 2.3 min on 16 vCPUs (Intel Xeon).", "r²SCAN+U single point, 8 runs (spin-polarised): from 21 s (52 atoms, 32 k-points) to 3.0 min (104 atoms, 16 k-points) on 16 vCPUs, summing to 14 min.", "Together these used 4.5 vCPU-hours."]}}